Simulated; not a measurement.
{"formula": "LuCuO3", "space_group": "Pnma", "property": "relaxed structure and formation energy", "method": {"name": "r²SCAN", "program": "dft", "known_error": "On oxides and halides in our tests, it missed measured formation enthalpies by 0.07 eV per atom and volumes by 1% on average. Its competing phases and elements may have used any of our builds. Put on one zero, their energies agreed within 0.13 meV per atom in nine of ten, but about one magnetic run in fifty ended in another state."}, "notes": ["A learned potential took the relaxation's first steps, and DFT finished it. No distortion of lower symmetry was looked for, except any that an order of spins or orbitals brings, so the crystal may be unstable against one.", "The hull is built from a list of measured and predicted phases of these elements, in the same method. Most of those were relaxed by a learned potential and then loosely by DFT, which in a few left the potential's cell as it was.", "In our tests the cohesive energies of 22 transition metals missed by 0.4 eV per atom on average, and a compound carries its elements' errors in proportion.", "A label such as O1 counts that element's sites, in the structure's order.", "The formation energy is relative to hcp Lu (ferromagnetic in r²SCAN, unlike the real metal; the moments lower that metal by about 25 meV per Lu atom), fcc Cu and O₂ molecules."], "caution": "Some of these results are doubtful; see the notes after them.", "values": {"formation_energy_eV_per_atom": -2.24, "energy_above_hull_meV_per_atom": 47, "cohesive_energy_eV_per_atom": 5.59, "band_gap_eV": 0.43, "gap_is_direct": false, "least_direct_gap_eV": 0.51, "density_g_per_cm3": 8.8, "volume_Å3_per_atom": 10.81, "magnetic_order": "none", "dimensions_of_bonding": 3, "is_polar": false, "nearest_neighbours_Å": {"Cu–O": 1.83, "Lu–O": 2.24}, "neighbours": {"Lu": "8 O at 2.24 to 2.45 Å [1 more O at 3.24 Å]", "Cu": "6 O (2 at 1.83, 2 at 1.87 and 2 at 2.39 Å) [CuO₆ octahedron, uneven bonds, angles 81 to 99°]", "O1": "2 Cu at 1.87 Å (134° apart) and 2 Lu at 2.24 and 2.26 Å", "O2": "2 Cu at 1.83 and 2.39 Å and 3 Lu (1 at 2.28, 1 at 2.40 and 1 at 2.45 Å)"}, "shortest_distances_of_other_pairs_Å": {"Lu–Cu": 2.98, "Cu–Cu": 3.44, "Lu–Lu": 3.67}, "lowest_mixture_of_other_formulas": [{"formula": "LuCu2O4", "space_group": "I4_1/a", "share_of_atoms": 0.7, "formation_energy_eV_per_atom": -1.887, "structure_is_from": "the Materials Project"}, {"formula": "Lu2O3", "space_group": "Ia-3", "share_of_atoms": 0.25, "formation_energy_eV_per_atom": -3.86, "structure_is_from": "the Materials Project"}, {"formula": "O2", "space_group": "C2/m", "share_of_atoms": 0.05, "formation_energy_eV_per_atom": -0.028, "structure_is_from": "the Materials Project"}], "energy_above_that_mixture_meV_per_atom": 47}, "structure": {"cell": {"a": 6.124, "b": 6.878, "c": 5.133}, "sites": [["Lu", "4c", 0.1036, 0.25, 0.4763], ["Cu", "4a", 0, 0, 0], ["O", "4c", 0.4499, 0.25, 0.6274], ["O", "8d", 0.1544, 0.5522, 0.7026]], "relaxed_in": "r²SCAN", "before_relaxation": {"source": "a calculated one from the Open Quantum Materials Database", "space_group": "Pnma", "cell": {"a": 5.809, "b": 7.059, "c": 5.121}, "sites": [["Lu", "4c", 0.0992, 0.25, 0.4744], ["Cu", "4a", 0, 0, 0], ["O", "4c", 0.459, 0.25, 0.6262], ["O", "8d", 0.1637, 0.5551, 0.7017]]}}, "notes_on_the_results": {"notes": ["With a gap as narrow as this crystal's, r²SCAN can put the wrong valley lowest, as it does in Ge.", "Through its 8 O, Lu shares faces with 2 Cu, edges with 4 Lu and 4 Cu, and corners with 6 Lu and 2 Cu. Through its 6 O, Cu shares faces with 2 Lu, edges with 4 Lu, and corners with 2 Lu and 6 Cu (Cu–O–Cu 134 to 142°).", "Learned potentials relaxed some other structures of this formula and put them higher, and DFT didn't calculate them, so one may still be lower. The nearest are in space groups P6_3cm and R-3c, and are estimated to lie about 10 and 105 meV per atom higher.", "The relaxed crystal is itself among the listed phases, one built by analogy.", "No lower state came from starting with parallel or opposed spins.", "The band gap is indirect, from the zone-boundary point k = (0.5, 0, 0.5) to a point near k = (0, 0, 0.38). The least direct gap lies at a point near k = (0.1, 0, 0.34). Here k is in the reciprocal axes of the conventional cell.", "In r²SCAN, a gap as narrow as this crystal's is often half the real one, or less."]}, "run_times": {"relaxation_and_ground_state": ["The learned potential PET-MAD, first guess at the structure, which DFT may not use (20 atoms): 12 s on 4 vCPUs (AMD EPYC).", "r²SCAN single point, 4 runs (20 atoms): from 15 s (96 k-points, light settings) to 30 s (192 k-points) on 4 vCPUs (AMD EPYC), summing to 82 s.", "r²SCAN single point (20 atoms, 96 k-points, spin-polarised, light settings): 9 s on 16 vCPUs (AMD EPYC).", "r²SCAN relaxation (20 atoms, 96 k-points, 7 steps): 12 s on 16 vCPUs (AMD EPYC).", "r²SCAN single point with band energies, 2 runs (20 atoms, 120 k-points): 10 s (bands at 45 k-points) and 18 s (bands at 140 k-points) on 16 vCPUs (AMD EPYC).", "r²SCAN single point with band energies (20 atoms, 120 k-points, bands at 17 k-points): 23 s on 4 vCPUs (AMD EPYC).", "Together these used 21 vCPU-minutes."]}}